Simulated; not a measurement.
{"material": "amorphous SiO₂", "defect": "B in place of Si", "method": "These results are calculated by density functional theory, in the hybrid HSE06 unless a key names another functional. The film is modelled by 6 periodic cells, with no surface, which were chosen from 12 for a low energy, a wide gap and few dangling bonds. First the learned potential PET-MAD-S 1.6 quenched them from the melt at about 80 K/ps, with springs to keep hot anions from pairing. r²SCAN then aged each by keeping whichever of over 100 local disturbances lowered it, and r²SCAN+rVV10 relaxed it to zero stress. Plain r²SCAN then relaxed its atoms once more. Each site is a random Si atom of a cell. The film only relaxes about the defect, and isn't melted or annealed with it, so an impurity that was there during growth may be bonded otherwise. Our plane-wave PAW DFT code relaxed each charge at fixed volume and spin, first in r²SCAN (500 eV) from distorted starts and from the neighbouring charges' structures, and then in HSE06 (450 eV) from the best of those, at the k-point (¼, ¼, ¼), with Γ too for the band edges. Spin–orbit coupling and zero-point motion are left out. Charged cells have Kumagai and Oba's correction, and vertical levels that of Gake et al., both in our own code, with the film's dielectric constants from perturbation theory in r²SCAN, at Γ in one to three of its cells.", "known_error": "In our tests, mostly on vacancies, H and main-group guests in oxides and nitrides, a site's thermodynamic level in HSE06 moved by 0.05 eV in VASP at the same structures (root mean square), by 0.2 in a cell four times as large, and by 0.2 with 60% more starts, which moved a mean of six sites by 0.1. Most hardly moved, and a few by 1 eV or more. Those starts moved HSE06's vertical levels by 0.4 eV, and formation energies in both HSE06 and r²SCAN by 0.2, apart from two sites in Si₃N₄. Where we compared them, HSE06's gaps of such cells lay from about 1.5 eV under measured ones (SiO₂ and AlN) to about 1 over (Nb₂O₅), so whether a level near an edge is in a real film's gap isn't settled.", "check_against_measurements": "In HSE06, eleven vertical levels in amorphous oxides were 0.9 eV from measured absorption, photoemission and detrapping energies (root mean square), which misses our bar of 0.6, though an absorption also has the attraction that these leave out. The error in a change was 1.2 eV, against 2.1 for predicting none. HSE06's thermodynamic levels in two silicate glasses failed against redox potentials in melts: under 80% of pairs were in order, and changes were worse than predicting none. A melt compensates each charge and these cells don't, and the errors follow the defect's charge, by about 1 eV for each unit.", "warnings": ["Some of these results are doubtful; see the notes after them."], "definitions": "A level is the Fermi level at which two relaxed charges are equal in energy, whatever barrier lies between them. A vertical level keeps the atoms of its first charge, and has no attraction between electron and hole. Each method's edges are its own highest filled and lowest empty levels of the same cell with nothing added. They can be tail states, and they and the film's own traps can lie on the miscoordinated atoms that a fast quench leaves. U is the level at which a charge gains an electron less that at which it loses one. It is given only at sites where every carrier is on or beside the defect, and the spin on the B changes in both steps with no bond between anions made or broken, so its mean needn't be the difference of the mean levels. A carrier counts as spread if under about half of it lies in a sphere of 15 atoms' volume. So small a cell can't hold a shallow, hydrogen-like state. A state with no unpaired electron is spin-restricted. Each method has its own state of each charge, which is the lowest that it found, except that one with a spread carrier has to be 0.7 eV lower to count, and one with a carrier trapped elsewhere 0.5 eV. Charges that weren't tried can be lower, as the film itself can trap further carriers. A bond is any contact within 0.45 Å of the covalent radii's sum that no third atom bridges at over 80°. Formation energies have the Fermi level at the method's own valence edge, and exchange atoms with α-rhombohedral B and Si. They leave out what the glass itself gained, where undoing the defect shows a gain. If the B held all the change, its formal valence would be the charge plus 4. An atom's spin or share is that in its Voronoi cell.", "charges_tried": ["0", "−1"], "site": "1 of 6", "place_angstrom": [11.09, 6.58, 8.14], "bonds_of_the_Si_that_was_there_in_r2scan": "O at 1.61, O at 1.61, O at 1.61, O at 1.63 Å", "the_host_cells_atoms_by_number_of_bonds_in_r2scan": {"O": {"2": 72}, "Si": {"4": 36}}, "structure_before_relaxing_made_from_the_r2scan_host": {"lattice_angstrom": [[11.376, -0.183, 0.083], [-0.183, 11.779, 0.377], [0.083, 0.377, 11.96]], "positions_angstrom": {"O1": [1.97, 9.82, 11.91], "O2": [2.3, 9.64, 4.19], "O3": [10.48, 2.21, 10.49], "O4": [1.3, 4.61, 3.98], "O5": [5.87, 3.27, 6.01], "O6": [4.55, 8.43, 3.78], "O7": [4.61, 11.02, 4.01], "O8": [11.03, 9.3, 10.87], "O9": [1.16, 7.24, 3.78], "O10": [1.61, 10.75, 9.49], "O11": [3.93, 6.27, 11.7], "O12": [4.97, 10.13, 6.44], "O13": [10.45, 5.49, 7.13], "O14": [9.49, 6.19, 12.12], "O15": [6.29, 6.56, 4.25], "O16": [8.74, 8.62, 4.32], "O17": [3.85, 6.69, 9.14], "O18": [0.23, 9.35, 2.57], "O19": [5.28, 1.68, 1.22], "O20": [6.49, 10.69, 10.13], "O21": [9.2, 9.83, 6.56], "O22": [8.81, 4.47, 2.39], "O23": [4.32, 10.02, 8.95], "O24": [0.41, 2.1, 4.07], "O25": [6.4, 5.69, 6.76], "O26": [2.71, 11.08, 7.15], "O27": [5.01, 6.68, 1.91], "O28": [6.47, 3.86, 8.61], "O29": [10.86, 10.85, 0.69], "O30": [0.01, 9.15, 5.22], "O31": [6.12, 5.9, 10.27], "O32": [1.33, 6.48, 8.06], "O33": [1.57, 1.25, 7.79], "O34": [4.58, 4.18, 1.63], "O35": [8.68, 10.7, 11.4], "O36": [2.53, 0.57, 12.23], "O37": [7.26, 2.81, 3.79], "O38": [0.4, 1.68, 1.44], "O39": [8.39, 0.94, 9.36], "O40": [8.34, 3.88, 6.79], "O41": [9.13, 7.06, 2.36], "O42": [0.98, 3.34, 6.29], "O43": [11.14, 4.56, 11.08], "O44": [3.51, 9.99, 1.9], "O45": [5.22, 8.38, 10.73], "O46": [10.27, 3.97, 5.01], "O47": [10.62, 11.44, 3.35], "O48": [2.98, 8.46, 7.41], "O49": [6.85, 8.41, 2.46], "O50": [8.49, 4.7, 10.19], "O51": [8.59, 6.02, 5.35], "O52": [1.84, 8.19, 9.87], "O53": [10.85, 8.11, 7.69], "O54": [10.34, 6.46, 9.56], "O55": [6.0, 0.86, 5.24], "O56": [10.48, 1.89, 7.87], "O57": [2.49, 5.82, 1.98], "O58": [6.36, 3.37, 11.1], "O59": [7.77, 2.43, 1.17], "O60": [2.82, 2.29, 1.79], "O61": [9.56, 1.97, 2.91], "O62": [0.11, 10.85, 7.28], "O63": [9.08, 9.69, 2.03], "O64": [10.58, 11.65, 9.97], "O65": [0.95, 3.55, 8.92], "O66": [7.04, 0.82, 11.59], "O67": [11.23, 5.51, 2.11], "O68": [4.67, 2.54, 3.69], "O69": [4.29, 10.86, 11.42], "O70": [7.08, 10.49, 5.05], "O71": [1.66, 2.88, 11.32], "O72": [7.17, 8.11, 6.27], "Si73": [8.43, 8.43, 2.76], "Si74": [10.99, 1.27, 2.9], "Si75": [2.52, 7.44, 8.6], "Si76": [9.83, 5.47, 10.72], "Si77": [10.29, 10.69, 11.25], "Si78": [1.83, 1.63, 0.7], "Si79": [5.08, 9.95, 10.34], "Si80": [6.75, 4.14, 7.05], "Si81": [5.96, 2.37, 4.67], "Si82": [9.43, 4.84, 6.08], "Si83": [3.73, 9.78, 3.46], "Si84": [5.6, 11.08, 5.29], "Si85": [8.33, 2.94, 2.59], "Si86": [7.11, 6.62, 5.65], "Si87": [2.96, 10.51, 0.49], "Si88": [1.41, 11.43, 8.04], "Si89": [4.35, 2.66, 2.11], "Si90": [10.75, 9.39, 6.72], "Si91": [0.4, 3.38, 10.44], "Si92": [3.75, 9.9, 7.46], "Si93": [4.8, 6.82, 10.46], "Si94": [0.4, 3.55, 4.8], "Si95": [1.25, 9.54, 10.5], "Si96": [0.92, 8.83, 3.95], "Si97": [9.98, 1.26, 9.28], "Si98": [6.57, 1.88, 0.26], "Si99": [9.66, 5.68, 1.75], "Si100": [1.19, 5.85, 2.94], "Si101": [0.66, 2.57, 7.66], "Si102": [8.03, 9.31, 5.59], "Si103": [5.67, 7.51, 3.1], "Si104": [7.53, 11.69, 10.82], "Si105": [10.56, 10.31, 2.19], "Si106": [3.94, 5.63, 1.33], "Si107": [6.88, 4.48, 10.05], "B108": [11.09, 6.58, 8.14]}}, "gap_in_hse06_ev": 7.56, "gap_in_r2scan_ev": 6.42, "levels": [{"charges": "0/−1", "above_valence_edge_in_hse06_ev": 2.45, "below_conduction_edge_in_hse06_ev": 5.11, "above_valence_edge_in_r2scan_ev": 1.56, "notes_on_hse06": ["Here the spin changes on the atoms beside the B, and hardly on the B itself."]}], "vertical_levels": [{"from_charge": "0", "to_charge": "−1", "above_valence_edge_in_hse06_ev": 5.19, "below_conduction_edge_in_hse06_ev": 2.37}, {"from_charge": "−1", "to_charge": "0", "above_valence_edge_in_hse06_ev": 0.9, "below_conduction_edge_in_hse06_ev": 6.67}], "states_in_hse06": [{"charge": "0", "unpaired_electrons": 1, "carriers": "on or beside the defect", "lowest_of_the_charges_tried_at_fermi_levels": "below 2.45 eV", "formation_energy_in_r2scan_ev": 4.54, "bonds_of_the_added_B": "O at 1.36, O at 1.37, O at 1.37 Å", "atoms_with_most_spin": [{"atom": "O54", "spin": 0.93, "from_the_added_atom_angstrom": 3.0, "bonds": "Si at 1.65 Å"}], "other_minima": [{"uncorrected_energy_over_this_in_hse06_ev": 0.51, "unpaired_electrons": 1}], "unpaired_electrons_tried_in_either_method": [1], "starts": {"HSE06": 4, "r²SCAN": 12}, "largest_force_ev_per_angstrom": 0.033, "relaxed_positions_of_atoms_that_moved_over_0.15_angstrom": {"O3": [10.45, 2.4, 10.5], "O6": [4.54, 8.43, 3.4], "O7": [4.75, 10.96, 3.93], "O13": [10.56, 5.6, 7.19], "O14": [9.41, 5.94, 12.32], "O22": [8.92, 4.35, 2.63], "O27": [5.18, 6.45, 1.9], "O32": [1.31, 6.48, 7.86], "O34": [4.43, 4.08, 1.49], "O36": [2.42, 0.7, 11.95], "O40": [8.37, 4.02, 6.91], "O41": [9.22, 6.96, 2.52], "O43": [11.07, 4.84, 10.7], "O44": [3.37, 10.3, 1.86], "O49": [6.95, 8.3, 2.33], "O53": [11.02, 7.92, 7.51], "O54": [9.56, 6.89, 9.84], "O55": [5.85, 0.86, 5.27], "O59": [7.69, 2.6, 1.15], "O61": [9.43, 1.75, 2.82], "O63": [9.2, 9.57, 2.04], "O64": [10.63, 11.78, 10.09], "O70": [7.14, 10.59, 5.2], "O71": [1.53, 3.16, 11.42], "Si76": [9.61, 5.54, 10.79], "Si82": [9.47, 4.96, 6.17], "Si87": [2.88, 10.64, 0.38], "Si91": [0.36, 3.58, 10.38], "Si99": [9.71, 5.56, 1.92], "B108": [11.41, 6.62, 7.55]}}, {"charge": "−1", "unpaired_electrons": 0, "lowest_of_the_charges_tried_at_fermi_levels": "above 2.45 eV", "formation_energy_in_r2scan_ev": 6.1, "correction_included_in_hse06_ev": 0.48, "bonds_of_the_added_B": "O at 1.46, O at 1.47, O at 1.47, O at 1.48 Å", "unpaired_electrons_tried_in_either_method": [0], "starts": {"HSE06": 1, "r²SCAN": 9}, "largest_force_ev_per_angstrom": 0.038, "relaxed_positions_of_atoms_that_moved_over_0.15_angstrom": {"O1": [1.99, 9.98, 11.86], "O5": [6.31, 3.19, 5.95], "O9": [1.11, 7.26, 3.6], "O13": [10.54, 5.96, 6.99], "O14": [9.61, 6.34, 11.95], "O15": [6.14, 6.49, 4.25], "O17": [3.72, 6.57, 9.13], "O18": [0.12, 9.53, 2.7], "O19": [5.46, 1.74, 1.24], "O21": [9.17, 9.65, 6.61], "O22": [8.68, 4.53, 2.09], "O23": [4.25, 10.15, 8.98], "O24": [0.32, 2.09, 4.31], "O27": [4.84, 6.79, 1.92], "O29": [10.76, 10.92, 0.79], "O30": [-0.02, 9.0, 5.28], "O32": [1.18, 6.53, 8.1], "O33": [1.6, 1.21, 7.64], "O34": [4.72, 4.28, 1.63], "O36": [2.82, 0.68, 12.13], "O37": [7.57, 2.63, 3.67], "O38": [0.85, 1.22, 1.84], "O40": [8.54, 4.14, 7.07], "O42": [0.98, 3.45, 6.4], "O45": [5.21, 8.3, 10.57], "O46": [10.27, 4.08, 5.13], "O47": [10.24, 11.58, 3.44], "O53": [11.03, 8.17, 7.88], "O54": [10.37, 6.47, 9.33], "O55": [6.14, 0.82, 5.16], "O57": [2.44, 5.67, 1.95], "O59": [8.0, 2.2, 1.08], "O60": [3.03, 2.38, 1.77], "O61": [10.01, 2.38, 2.58], "O65": [1.08, 3.35, 9.07], "O68": [4.95, 2.64, 3.67], "O69": [4.44, 10.72, 11.52], "O71": [1.47, 2.89, 11.6], "Si74": [11.09, 1.29, 3.02], "Si76": [9.91, 5.59, 10.54], "Si78": [2.01, 1.59, 0.81], "Si80": [6.93, 4.14, 7.1], "Si81": [6.26, 2.33, 4.59], "Si82": [9.52, 5.08, 6.18], "Si85": [8.53, 2.96, 2.4], "Si89": [4.55, 2.75, 2.1], "Si99": [9.66, 5.73, 1.58], "Si105": [10.4, 10.42, 2.29]}}], "notes_on_the_results": {"warnings": ["HSE06 often shares a hole between two O in silica, as at five of our six sites of Al there, where spin resonance finds it on one."]}}